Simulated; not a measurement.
{"material": "amorphous SiO₂/largely crystalline HfO₂ with an oxide layer of 75% Be and 25% Tb", "family": "dipole layers between amorphous silica and largely crystalline hafnia", "design": {"dopant": "Be", "codopant": "Tb", "share": 25}, "added_cations_1e14_per_cm2": {"Be": 5.44, "Tb": 1.81}, "method": "Learned potentials made this structure. NEP89 quenched the two films, and PET-MAD relaxed them, and then, with every mass set to 25 u, melted the middle of the stack at 5000 K, held it at 3200 K for 4.5 ps, cooled it to 1400 K in 9 ps and then to 100 K, and relaxed it. r²SCAN in our DFT code at 500 eV (PAW, Γ point, dipole correction) then relaxed it for up to 12 steps, towards 0.12 eV/Å. Atoms tagged 0 stayed where the potentials put them, and those tagged 2 moved as one body. The undoped stacks' and crystalline oxides' values were calculated beforehand in our DFT code, with the same PAW files. A threshold shift is the vacuum step of a blank, which is the same stack with a layer of HfO₂, less this stack's. The learned potential is poor for open 4f shells, so it melted Y in place of Tb, and only the DFT relaxation tells the two apart. There Tb is trivalent, with its 4f electrons held in the core, so their levels are left out of the gap.", "check_against_measurements": "This method missed its check: for six elements, differences between mean shifts were 0.32 V off, where 0.25 was allowed and predicting no change gives 0.44. That supports a large change's direction, and not its size. The other quantities are unchecked. No measured shift was compared for Be. No measured shift was compared for Tb.", "limits": "There is no silicon channel, gate metal or fixed charge, and the layer was put at the interface by hand. The potentials have no explicit long-range electrostatics. PET-MAD's energies favour large dipoles more than r²SCAN's do, so it probably exaggerates differences between layers. The slab's free faces can set its gap. The melt's height is fixed by an assumed volume for each oxide, which the added thickness mostly repeats.", "note": "This is one small glass. Its step scatters from glass to glass by 0.6 to 1.2 V, depending on the layer, so only the mean of many is a prediction. A state's shares are as our DFT code divides it among the atoms, and another division would give other shares.", "caution": "Some of these results are doubtful; see the notes after them.", "zero_of_the_shifts": "The blank only adds HfO₂ to HfO₂, which should shift nothing, yet its vacuum step lies 0.26 ± 0.05 V from that of the stack with no layer, for an unknown cause. So the zero of these shifts is unsure by about that much, and those from the blank were mostly more negative than the measured ones. This layer's mean shift is negative from the blank and positive from the stack with no layer, so the calculation doesn't show which way it moves a threshold.", "threshold_shift_of_all_cells_V": {"mean": -0.131, "standard_error": 0.073, "cells": 128, "mean_from_the_stack_with_no_layer": 0.133}, "r2SCAN": {"vacuum_step_hafnia_less_silica_eV": -1.236, "slab_gap_eV": 4.194, "highest_filled_state_shares": {"O": 0.95, "Si": 0.02, "Hf": 0.01, "Be": 0.01, "Tb": 0.01}, "lowest_empty_state_shares": {"O": 0.39, "Si": 0.0, "Hf": 0.6, "Be": 0.0, "Tb": 0.0}, "threshold_shift_V": -0.308, "largest_force_left_eV_per_angstrom": 0.056, "dopants": {"Be": {"effective_coordination_number": 3.24, "oxygen_bond_angstrom": 1.593, "share_of_its_oxygens_on_Si": 0.61, "share_of_its_oxygens_on_Hf": 0.44}, "Tb": {"effective_coordination_number": 5.99, "oxygen_bond_angstrom": 2.34, "share_of_its_oxygens_on_Si": 0.64, "share_of_its_oxygens_on_Hf": 0.36}}, "Si_O_Si_bridges": 39, "oxygens_on_one_Si": 18, "O_O_bonds": 0}, "structure_from_the_learned_potentials": {"cell_angstrom": [10.5, 10.5, 28.0], "elements": "O Si Si Si O O O Si O O O O O O O Si O O Si Si O O Si O O Si O O Si O Si O Si O Si O O O Si O O O O O Si Si O O O Si O O O O Si O O Si O O O O O Si O Si O Si Si Si O O O O O Hf O Hf O O Hf Hf Hf Hf Hf O O O Hf O O O O Hf O Hf O O O O O O O O O O O O O Hf O Hf Hf O Hf Hf O O O O Hf Hf O O O Hf O O Hf O Hf Hf Hf O O O Hf O O O O Hf O O Be O O Be Be O Be O O O O O Tb Be Tb Be O", "tags": "11101010011010101100010010001110100001111110111101101010100001010011101011112111111121212122222122121222122212212221111121112221112222112212212111111111111111111", "positions_angstrom": [[1.061, 7.754, 13.127], [6.011, 9.839, 10.138], [1.681, 6.925, 11.935], [6.634, 8.382, 7.44], [5.077, 0.66, 9.795], [3.826, 2.789, 8.755], [7.163, 10.304, 11.124], [9.465, 2.589, 8.207], [0.504, 2.255, 7.744], [5.746, 5.481, 16.104], [0.905, 7.295, 10.551], [0.215, 10.23, 7.701], [4.913, 8.706, 10.633], [9.564, 5.928, 6.02], [2.103, 0.966, 13.494], [0.152, 10.073, 6.066], [0.763, 2.886, 11.422], [7.264, 4.931, 11.477], [8.408, 1.641, 5.771], [4.251, 2.934, 7.215], [5.741, 6.997, 7.442], [4.78, 1.42, 13.705], [5.97, 5.375, 7.362], [7.142, 5.053, 6.299], [4.943, 5.861, 10.504], [5.689, 0.572, 6.033], [8.088, 7.968, 6.896], [10.138, 7.206, 8.331], [10.497, 1.612, 10.752], [9.434, 3.97, 12.728], [6.039, 4.683, 10.35], [8.391, 1.663, 7.406], [4.45, 2.114, 10.154], [6.766, 9.087, 8.882], [2.854, 0.858, 6.078], [1.548, 0.157, 5.406], [4.211, 0.313, 5.363], [1.123, 0.806, 9.925], [10.028, 6.708, 9.885], [7.605, 2.109, 12.508], [5.595, 3.176, 10.644], [5.448, 8.606, 15.563], [1.196, 5.351, 12.315], [4.683, 4.481, 6.916], [7.77, 6.565, 11.91], [1.903, 10.4, 14.738], [3.316, 7.112, 11.941], [9.338, 2.232, 9.775], [3.076, 2.492, 6.153], [6.984, 4.578, 15.626], [10.134, 5.08, 10.24], [6.43, 4.784, 8.798], [8.574, 7.107, 10.554], [9.149, 4.119, 7.811], [4.847, 7.26, 11.346], [2.651, 0.53, 7.689], [3.074, 3.342, 13.964], [9.586, 7.378, 6.797], [9.504, 0.503, 5.372], [8.792, 3.213, 5.372], [6.974, 1.133, 5.182], [3.478, 2.054, 11.472], [6.045, 9.573, 6.527], [3.397, 2.025, 13.132], [5.433, 1.809, 7.069], [8.686, 4.574, 6.317], [9.69, 0.796, 11.868], [6.895, 9.399, 15.511], [0.098, 4.361, 11.621], [1.196, 0.878, 8.323], [6.955, 3.858, 14.151], [10.424, 8.464, 5.9], [8.261, 2.732, 19.117], [3.193, 5.713, 17.28], [1.577, 2.702, 19.178], [8.617, 7.014, 17.276], [10.177, 1.36, 21.003], [3.158, 4.115, 18.611], [4.813, 8.017, 19.189], [8.208, 5.32, 18.554], [6.68, 1.654, 14.188], [10.033, 4.325, 18.69], [10.191, 9.476, 18.737], [6.551, 9.494, 18.708], [6.677, 5.139, 22.391], [1.384, 5.236, 18.936], [4.928, 9.091, 22.756], [4.875, 2.851, 19.116], [4.928, 7.723, 21.285], [8.502, 1.712, 15.244], [3.172, 3.889, 20.805], [6.677, 6.607, 20.997], [10.18, 3.888, 20.808], [10.176, 5.138, 22.394], [3.175, 1.36, 21.0], [8.394, 1.539, 17.322], [4.924, 3.842, 22.756], [1.429, 9.088, 22.757], [6.742, 7.776, 17.612], [10.176, 6.608, 21.001], [2.363, 0.555, 16.129], [1.429, 3.841, 22.768], [1.426, 1.03, 22.818], [8.427, 1.034, 22.817], [2.538, 3.189, 16.813], [8.423, 6.286, 22.815], [6.684, 3.886, 20.808], [4.928, 1.032, 22.81], [5.086, 5.358, 18.82], [4.927, 2.473, 21.284], [6.684, 9.136, 20.802], [1.282, 1.671, 17.462], [1.426, 7.722, 21.283], [1.426, 6.284, 22.815], [8.427, 7.725, 21.283], [1.5, 6.763, 17.462], [8.333, 0.04, 18.853], [1.465, 6.723, 15.398], [10.045, 0.305, 17.045], [1.462, 8.035, 19.122], [10.177, 10.385, 22.388], [3.25, 9.451, 18.768], [4.873, 0.028, 18.65], [8.279, 5.548, 15.707], [3.178, 6.608, 21.001], [6.679, 10.388, 22.387], [10.179, 9.137, 20.801], [10.39, 8.315, 17.029], [6.542, 3.984, 18.742], [8.78, 7.954, 19.113], [1.426, 2.475, 21.292], [8.429, 2.477, 21.29], [3.176, 10.384, 22.387], [8.432, 3.842, 22.767], [10.283, 5.726, 17.137], [10.081, 2.824, 17.365], [3.176, 5.137, 22.392], [6.68, 1.359, 20.997], [6.975, 10.211, 14.125], [4.928, 6.285, 22.818], [8.43, 9.091, 22.758], [4.927, 6.787, 17.413], [3.176, 9.136, 20.8], [3.346, 8.291, 17.04], [8.075, 0.806, 11.714], [0.297, 10.118, 14.722], [6.282, 7.22, 12.177], [7.8, 3.761, 12.685], [2.2, 3.467, 15.224], [0.669, 3.53, 14.866], [9.89, 9.475, 15.92], [2.806, 9.029, 14.603], [1.522, 0.079, 18.751], [6.995, 3.3, 16.759], [6.864, 0.048, 16.744], [8.749, 6.496, 13.129], [10.251, 5.566, 14.516], [1.811, 7.796, 14.417], [10.177, 1.881, 13.89], [3.945, 8.82, 15.666], [8.364, 8.659, 15.752]]}, "structure_after_r2SCAN": {"cell_angstrom": [10.5, 10.5, 28.0], "elements": "O Si Si Si O O O Si O O O O O O O Si O O Si Si O O Si O O Si O O Si O Si O Si O Si O O O Si O O O O O Si Si O O O Si O O O O Si O O Si O O O O O Si O Si O Si Si Si O O O O O Hf O Hf O O Hf Hf Hf Hf Hf O O O Hf O O O O Hf O Hf O O O O O O O O O O O O O Hf O Hf Hf O Hf Hf O O O O Hf Hf O O O Hf O O Hf O Hf Hf Hf O O O Hf O O O O Hf O O Be O O Be Be O Be O O O O O Tb Be Tb Be O", "tags": "11101010011010101100010010001110100001111110111101101010100001010011101011112111111121212122222122121222122212212221111121112221112222112212212111111111111111111", "positions_angstrom": [[1.123, 7.937, 13.051], [6.091, 9.935, 10.127], [1.742, 7.067, 11.888], [6.634, 8.382, 7.44], [5.164, 0.758, 9.782], [3.826, 2.789, 8.755], [7.265, 10.43, 11.069], [9.465, 2.589, 8.207], [0.504, 2.255, 7.744], [5.828, 5.894, 15.924], [0.949, 7.4, 10.508], [0.215, 10.23, 7.701], [4.979, 8.843, 10.674], [9.564, 5.928, 6.02], [2.159, 1.264, 13.457], [0.152, 10.073, 6.066], [0.8, 3.0, 11.393], [7.33, 5.06, 11.44], [8.408, 1.641, 5.771], [4.251, 2.934, 7.215], [5.741, 6.997, 7.442], [4.84, 1.642, 13.71], [5.97, 5.375, 7.362], [7.142, 5.053, 6.299], [5.023, 5.997, 10.487], [5.689, 0.572, 6.033], [8.088, 7.968, 6.896], [10.138, 7.206, 8.331], [10.529, 1.7, 10.757], [9.519, 4.138, 12.736], [6.078, 4.782, 10.358], [8.391, 1.663, 7.406], [4.506, 2.191, 10.146], [6.766, 9.087, 8.882], [2.854, 0.858, 6.078], [1.548, 0.157, 5.406], [4.211, 0.313, 5.363], [1.128, 0.853, 9.929], [10.061, 6.795, 9.886], [7.647, 2.322, 12.468], [5.603, 3.29, 10.673], [5.563, 8.978, 15.472], [1.262, 5.497, 12.287], [4.683, 4.481, 6.916], [7.824, 6.699, 11.883], [2.0, 10.687, 14.683], [3.375, 7.227, 11.916], [9.354, 2.284, 9.782], [3.076, 2.492, 6.153], [7.069, 4.955, 15.524], [10.169, 5.179, 10.24], [6.43, 4.784, 8.798], [8.607, 7.226, 10.52], [9.149, 4.119, 7.811], [4.912, 7.383, 11.346], [2.651, 0.53, 7.689], [3.215, 3.635, 13.836], [9.586, 7.378, 6.797], [9.504, 0.503, 5.372], [8.792, 3.213, 5.372], [6.974, 1.133, 5.182], [3.514, 2.154, 11.437], [6.045, 9.573, 6.527], [3.483, 2.258, 13.083], [5.433, 1.809, 7.069], [8.686, 4.574, 6.317], [9.73, 0.935, 11.909], [7.021, 9.758, 15.416], [0.166, 4.489, 11.612], [1.196, 0.878, 8.323], [7.037, 4.168, 14.08], [10.424, 8.464, 5.9], [8.41, 3.158, 19.03], [3.334, 6.109, 17.205], [1.699, 3.14, 19.06], [8.749, 7.4, 17.2], [10.317, 1.82, 20.904], [3.313, 4.517, 18.508], [4.943, 8.452, 19.075], [8.361, 5.735, 18.491], [6.737, 1.982, 14.172], [10.182, 4.719, 18.597], [10.326, 9.897, 18.642], [6.664, 9.888, 18.6], [6.817, 5.599, 22.292], [1.523, 5.654, 18.843], [5.069, 9.551, 22.657], [5.017, 3.294, 19.032], [5.069, 8.183, 21.186], [8.579, 2.082, 15.192], [3.313, 4.349, 20.706], [6.817, 7.067, 20.898], [10.321, 4.348, 20.709], [10.317, 5.598, 22.295], [3.315, 1.82, 20.901], [8.52, 1.94, 17.248], [5.064, 4.302, 22.657], [1.57, 9.548, 22.658], [6.877, 8.153, 17.519], [10.316, 7.068, 20.902], [2.475, 0.864, 16.057], [1.569, 4.301, 22.669], [1.566, 1.49, 22.719], [8.567, 1.494, 22.718], [2.737, 3.546, 16.71], [8.564, 6.746, 22.716], [6.824, 4.346, 20.709], [5.068, 1.492, 22.711], [5.271, 5.797, 18.682], [5.068, 2.933, 21.185], [6.825, 9.596, 20.703], [1.418, 2.092, 17.343], [1.567, 8.182, 21.184], [1.566, 6.744, 22.716], [8.568, 8.185, 21.184], [1.634, 7.156, 17.383], [8.45, 0.451, 18.748], [1.605, 7.04, 15.33], [10.163, 0.698, 16.931], [1.601, 8.47, 19.026], [10.317, 10.845, 22.289], [3.372, 9.876, 18.657], [4.998, 0.446, 18.522], [8.377, 5.898, 15.657], [3.319, 7.068, 20.902], [6.82, 10.848, 22.288], [10.319, 9.597, 20.702], [10.52, 8.695, 16.955], [6.699, 4.419, 18.657], [8.906, 8.384, 19.018], [1.566, 2.935, 21.193], [8.569, 2.937, 21.191], [3.316, 10.844, 22.288], [8.572, 4.302, 22.668], [10.414, 6.102, 17.04], [10.203, 3.211, 17.28], [3.316, 5.597, 22.293], [6.821, 1.819, 20.898], [7.134, 10.556, 14.024], [5.069, 6.745, 22.719], [8.571, 9.551, 22.659], [5.06, 7.2, 17.271], [3.316, 9.596, 20.701], [3.459, 8.689, 16.935], [8.111, 0.947, 11.751], [0.406, 10.376, 14.664], [6.337, 7.331, 12.19], [7.89, 3.957, 12.643], [2.377, 3.774, 15.118], [0.833, 3.767, 14.841], [9.997, 9.818, 15.863], [2.902, 9.328, 14.489], [1.645, 0.516, 18.653], [7.088, 3.712, 16.686], [6.974, 0.42, 16.631], [8.833, 6.649, 13.072], [10.378, 5.827, 14.496], [1.91, 8.088, 14.313], [10.272, 2.119, 13.851], [4.051, 9.183, 15.554], [8.486, 9.025, 15.674]]}, "notes_on_the_results": {"known_limit": "Where our DFT code holds a lanthanide's 4f shell in the core, it uses pslibrary's PAW files with an added f projector. That projector was set by agreement with VASP, so a repeat in VASP isn't wholly independent. "}, "run_times": ["melt and quench of 2 cells with the learned potential PET-MAD, 64 runs (161 atoms): 2,638 to 6,477 s each on 4 vCPUs (AMD EPYC, Intel Xeon).", "r²SCAN relaxation in our DFT code, 128 runs (161 atoms): 132 to 972 s each on 16 vCPUs (AMD EPYC, Intel Xeon).", "HSE06 single point in our DFT code, 4 runs (161 atoms): 801 to 875 s each on 16 vCPUs (AMD EPYC, Intel Xeon)."]}